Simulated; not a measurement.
{"material": "amorphous Ti₇₁Zr₂₉ oxide", "nominal_atomic_percent": {"O": 66.67, "Ti": 23.67, "Zr": 9.67}, "how_its_cells_were_made": "The learned potential PET-MAD-S 1.6 cooled 6 melts of about 102 atoms (starting temperature 3300 to 3800 K) at 72 to 84 K/ps, with its pressure corrected to DFT's, to 45% of their starting temperature, and then to 300 K in a few ps. VASP, in r²SCAN+rVV10 without spin, then relaxed each glass's atoms and volume at 0 K. Springs kept the hot anions from pairing. So fast a quench leaves more disorder than a real glass has, and the composition may really crystallise or unmix.", "cell": "Number 5 of 6. One cell's values scatter about the glass's.", "atoms_in_the_cell": {"O": 68, "Ti": 24, "Zr": 10}, "structure": {"method": "A learned potential's quench, last relaxed in r²SCAN+rVV10 by our DFT code.", "cubic_cell_side_angstrom": 10.566, "positions_angstrom": {"O": [[10.48, 9.3, 6.35], [0.03, 6.37, 1.54], [9.34, 1.66, 0.12], [4.99, 3.96, 3.13], [7.99, 5.94, 0.24], [5.28, 1.32, 3.77], [3.71, 8.77, 8.79], [1.8, 8.51, 1.35], [3.84, 6.53, 4.25], [4.34, 6.29, 7.96], [1.16, 2.4, 9.86], [0.2, 3.74, 7.47], [4.41, 8.93, 2.62], [6.47, 8.21, 8.46], [9.04, 9.2, 8.59], [5.45, 3.11, 8.65], [10.17, 2.14, 3.03], [2.11, 5.1, 9.41], [6.41, 0.92, 9.49], [5.37, 4.92, 5.64], [3.56, 10.2, 4.84], [10.37, 10.42, 1.79], [10.24, 4.51, 9.93], [0.49, 3.88, 1.62], [2.24, 0.08, 7.2], [5.06, 6.17, 2.02], [1.33, 10.2, 9.81], [5.1, 5.33, 10.14], [6.91, 5.4, 8.1], [8.43, 4.76, 5.87], [6.96, 6.44, 4.25], [0.91, 4.31, 4.64], [3.45, 3.35, 0.07], [1.44, 6.98, 3.54], [5.8, 3.19, 0.76], [0.6, 1.86, 5.53], [9.25, 6.67, 8.56], [7.81, 9.87, 0.16], [8.14, 3.03, 8.72], [3.22, 2.81, 5.13], [7.55, 0.55, 2.43], [6.75, 9.45, 4.72], [2.64, 5.13, 1.83], [5.12, 0.39, 1.26], [6.12, 2.26, 5.92], [2.45, 7.97, 6.13], [1.21, 7.51, 8.91], [0.11, 6.77, 6.44], [2.69, 2.74, 7.74], [1.02, 9.47, 3.92], [9.65, 7.83, 4.12], [7.71, 0.0, 6.79], [2.53, 5.09, 6.74], [7.76, 8.42, 2.36], [4.97, 8.03, 6.21], [6.05, 8.11, 0.31], [3.65, 0.9, 9.52], [2.39, 0.91, 2.66], [9.32, 0.2, 4.54], [7.85, 7.63, 6.3], [8.64, 2.08, 6.13], [10.23, 1.06, 8.23], [5.19, 10.46, 7.09], [7.86, 2.72, 3.67], [8.19, 3.59, 1.09], [9.51, 4.91, 3.16], [3.51, 7.29, 0.16], [9.78, 8.4, 0.31]], "Ti": [[5.08, 1.62, 10.41], [7.81, 8.07, 4.11], [6.56, 9.63, 1.38], [0.87, 5.2, 3.0], [0.78, 8.08, 5.17], [9.41, 7.99, 7.26], [1.81, 3.36, 6.21], [6.42, 9.13, 6.82], [4.5, 4.48, 1.25], [4.86, 7.5, 9.43], [3.58, 9.65, 6.52], [8.65, 1.95, 1.94], [1.64, 3.94, 0.22], [4.91, 2.89, 4.69], [3.98, 0.1, 3.1], [3.71, 6.63, 6.18], [7.07, 5.72, 6.36], [9.93, 0.66, 6.22], [2.12, 1.07, 8.73], [2.2, 8.49, 9.95], [9.99, 2.77, 9.0], [9.38, 5.0, 1.18], [5.38, 5.68, 3.78], [0.66, 0.6, 3.21]], "Zr": [[10.52, 8.31, 2.22], [6.95, 4.31, 9.89], [8.0, 7.86, 9.97], [0.48, 5.71, 8.24], [9.48, 3.46, 4.73], [3.24, 7.33, 2.25], [7.34, 0.92, 4.61], [6.89, 1.72, 7.71], [3.83, 4.37, 8.54], [9.87, 10.36, 10.13]]}}, "density": {"method": "The volume that VASP's r²SCAN+rVV10 gave after the learned potential's quench.", "known_error": "It was 4% from the measured density (root mean square) in 45 oxide glasses and dense films.", "g_per_cm3": 4.43}, "thermal_conductivity": {"method": "Calculated by the harmonic theory of Allen and Feldman, in r²SCAN+rVV10 without spin, by our plane-wave PAW DFT code. That relaxed the cell's atoms again at its volume, to 0.003 eV/Å, and found its force constants by perturbation theory, at 500 eV and Γ. They were interpolated to 4×4×4 wavevectors, with the long-ranged forces of the Born charges. A mode's diffusivity sums its couplings to the others by the heat flux, and we gave that sum's delta function a Gaussian's standard deviation of 1.2 meV, which is four spacings of the lower half of the modes. The modes have Bose–Einstein statistics, and the structure is frozen at every temperature. Anharmonicity, the long free paths of sound waves, any electrons' heat and a film's interfaces are left out.", "known_error": "It usually reads low, and it failed its check on films. For about 55 bulk oxide glasses at room temperature, it gave a median 0.8 of the measured value, and 0.65 to 1.1 for eight in ten. About a quarter of those were measured as diffusivities, which we multiplied by our own heat capacities. For 19 oxide and nitride films the median was 0.8 too, but that range was 0.5 to 1.6, and it predicted the changes between one laboratory's films no better than assuming none. In–Zn and In–Ga–Zn oxides read 0.45 to 0.75, and no oxide of Hf or Zr could be checked. Other temperatures are nearly unchecked, and the cold values can be much lower still, as Si₃N₄'s was at 100 K.", "at_300_k_w_per_m_k": 1.12, "along_x_y_and_z_at_300_k_w_per_m_k": [1.13, 1.09, 1.15], "by_temperature_w_per_m_k": {"100 K": 0.501, "150 K": 0.738, "200 K": 0.911, "250 K": 1.03, "300 K": 1.12, "400 K": 1.23, "500 K": 1.29, "600 K": 1.33}}, "dielectric_response": {"method": "Perturbation theory in r²SCAN+rVV10 by our DFT code, on a shifted 2×2×2 mesh, with the ions' part from the harmonic modes at Γ. One soft mode can dominate that part in a cell.", "known_error": "These weren't themselves checked against measurements. In 356 oxide cells both constants were a median 2% above those of a method in VASP, whose static constant erred by about 25% against measured oxides. That one was 1.6 to 1.8 times too high for five of nine films with much La or Zr, and only 0.4 to 0.6 of the four highest measured constants, those of Nb₂O₅, SrTa₂O₆, LaLuO₃ and a bismuth borate.", "electronic_dielectric_constant": 5.34, "static_dielectric_constant": 32.6, "mean_born_charges_e": {"O": -2.64, "Ti": 5.23, "Zr": 5.41}}, "run_times": ["r²SCAN+rVV10 relaxation, perturbation theory with a field and Allen–Feldman sums in our DFT code (102 atoms): 699 s on 16 vCPUs (AMD EPYC)."]}